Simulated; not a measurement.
{"formula": "Y4GeO8", "space_group": "Pnma", "property": "surface energy and band edges", "of": {"face": "(0 1 0)", "termination": "O, with O at 0.21 Å, Y at 0.44 Å and Y2GeO4 at 2.17 Å beneath it as cut"}, "method": {"name": "r²SCAN on a slab, with HSE06 for the band edges that are marked so", "program": "dft", "known_error": "In our tests on ten faces, ionisation energies were on average 0.4 eV off in HSE06 and 0.8 in r²SCAN, and up to 1.1 and 1.7 too low (MgO), and seven faces' affinities 0.3 and 0.4 eV off on average, and up to 0.9 and 1.2; the surface energy is untested."}, "notes": ["The band edges are the crystal's own, and leave out the face's states in the gap.", "The cut isn't flat, but goes round some atoms.", "The cut breaks 20.2 Y–O (2.27 to 2.52 Å) and 4.0 Ge–O (1.76 Å) bonds per nm², for the two new faces together.", "The slab is bare and stoichiometric. A learned potential (PET-OMat) chose its cut and starting positions, from which r²SCAN relaxed it, with its middle held. A reconstruction may have been missed.", "The remaining notes are on the crystal's structure and ground state.", "The gap in r²SCAN is typically 20 to 30% too narrow, by our tests."], "caution": "Some of these results are doubtful; see the notes after them.", "structure": {"cell": {"a": 18.201, "b": 7.098, "c": 5.438}, "sites": [["Y", "4c", 0.0202, 0.25, 0.0251], ["Y", "4c", 0.2157, 0.25, 0.0289], ["Y", "8d", 0.0975, 0.0067, 0.531], ["Ge", "4c", 0.3205, 0.25, 0.491], ["O", "4c", 0.1215, 0.25, 0.2767], ["O", "4c", 0.1214, 0.25, 0.7764], ["O", "4c", 0.3356, 0.25, 0.8132], ["O", "4c", 0.4016, 0.25, 0.3114], ["O", "8d", 0.0095, 0.5258, 0.2575], ["O", "8d", 0.2261, 0.5557, 0.8645]], "relaxed_in": "r²SCAN", "starting_structure": "a guess, made by putting other elements into another crystal's structure, and relaxing or resizing it with learned potentials", "slab": {"atoms": 156, "thickness_A": 21.3, "surface_cell": {"a": 5.44, "b": 18.2, "gamma": 90.0}}}, "values": {"surface_energy_J_per_m2": 1.32, "ionisation_energy_eV": 5.78, "electron_affinity_eV": 1.77, "ionisation_energy_hse06_eV": 6.46, "electron_affinity_hse06_eV": 1.46, "gap_at_face_eV": 3.64, "filled_surface_states_above_valence_top_eV": 0.15, "empty_surface_states_below_conduction_bottom_eV": 0.21, "tensile_surface_stress_averaged_over_directions_N_per_m": 0.0, "outer_atoms_move_out_from_slab_middle_A": {"O": -0.95}}, "ground_state": {"method": "r²SCAN", "program": "dft", "energy_above_hull_meV_per_atom": 0, "magnetic_order": "none"}, "notes_on_the_results": {"notes": ["Relaxing forms new Ge–O bonds of 1.78 Å in place of severed ones.", "It moves O atoms by up to 2.8 Å, so the values are of a face that has rearranged, and may no longer end as it was cut.", "The surface stress isn't converged with thickness: a thinner slab gives 0.4 N/m.", "Another cut of this face gives 1.29 J/m²."]}, "run_times": {"this_property": ["The learned potential PET-OMat, first guess at the structure, which DFT may not use (52 atoms): 17 s on 4 vCPUs (AMD EPYC).", "The learned potential PET-OMat, screening and relaxations of candidate slabs, 4 runs: from 3.4 min (at most 128 atoms, 1 face) to 15 min (at most 200 atoms, 6 faces) on 16 vCPUs (AMD EPYC), summing to 30 min.", "r²SCAN relaxation in a fixed cell, 10 runs (cell with vacuum): from 23 s (52 atoms, 9 k-points, 6 steps) to 99 s (156 atoms, 3 k-points, 8 steps) on 16 vCPUs (AMD EPYC), summing to 9.7 min.", "r²SCAN single point, 17 runs: from 13 s (52 atoms, 24 k-points) to 2.9 min (156 atoms, 8 k-points, cell with vacuum) on 16 vCPUs (AMD EPYC), summing to 15 min.", "r²SCAN single point (52 atoms, 6 k-points, cell with vacuum): 21 s on 4 vCPUs (AMD EPYC).", "r²SCAN single point with band energies, 5 runs (cell with vacuum): from 94 s (104 atoms, 12 k-points, bands at 22 k-points) to 4.8 min (156 atoms, 8 k-points, bands at 13 k-points) on 16 vCPUs (AMD EPYC), summing to 18 min.", "r²SCAN single point with band energies, 2 runs (52 atoms, 12 k-points, bands at 1 k-point): 27 to 28 s each on 4 vCPUs (AMD EPYC).", "HSE06 single point with band energies (52 atoms, 12 k-points, bands at 1 k-point): 36 s on 32 vCPUs (AMD EPYC).", "HSE06 single point, 5 runs (cell with vacuum): from 80 s (52 atoms, 6 k-points) to 3.4 min (104 atoms, 3 k-points) on 16 vCPUs (AMD EPYC), summing to 13 min.", "Together these used 23 vCPU-hours.", "These runs were for 5 cuts of its faces together."]}}